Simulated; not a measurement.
{"formula": "Ba4Mg3Al", "space_group": "P4/mmm", "property": "optical response and colour of a metal", "method": {"name": "r²SCAN", "program": "dft", "known_error": "In our tests on 21 metals, its reflectance near 633 nm missed the measured one by 4 percentage points in the median, but by 19 to 28 in copper, TiN and AuAl₂, and in an earlier test by 38 in VN."}, "notes": ["The spectrum is that of independent particles, without local fields or spin–orbit coupling. The free electrons' damping isn't calculated, but taken as 0.1 eV. The transitions between bands are smeared by 0.1 eV, and their lifetimes, which would smooth peaks and dips, are left out.", "A reflectance is a flat surface's at normal incidence, and the colour is that of its mirror reflection in daylight. They and ε are means over polarisations. The film is free-standing and has that mean ε, and the sunlight is AM1.5G. The sphere is far smaller than the wavelength, and a value for a range is a mean over photon energy. The dip is the lowest clear local minimum from 390 to 750 nm, and its place is only rough.", "The lowest plasmon is taken as the first energy at which ε₁ rises through zero with an ε₂ under 2, or under 5 if that zero is sharp. The strongest peak of energy loss can lie far higher. Over 8 eV ε₁ often grazes zero, so the plasmon can be many eV wide, and another zero could have counted. Its energy hasn't been tested against measurement."], "structure": {"cell": {"a": 4.285, "c": 17.525}, "sites": [["Ba", "2g", 0, 0, 0.1291], ["Ba", "2g", 0, 0, 0.3879], ["Mg", "1c", 0.5, 0.5, 0], ["Mg", "2h", 0.5, 0.5, 0.2568], ["Al", "1d", 0.5, 0.5, 0.5]], "relaxed_in": "r²SCAN", "starting_structure": "a calculated one from the Alexandria database"}, "values": {"unscreened_plasma_energy_of_free_electrons_eV": 3.21, "least_unscreened_plasma_energy_over_polarisations_eV": 2.5, "polarisation_of_plasmon_and_onset": "across c", "lowest_plasmon_eV": 8.51, "interband_onset_eV": null, "reflectance_percent": {"450 nm": 55, "550 nm": 57, "633 nm": 51, "650 nm": 50}, "permittivity_at_633_nm": {"ε1": -2.3, "ε2": 14}, "dip_in_reflectance": {"wavelength_nm": 690, "reflectance_percent": 48}, "interband_ε2": {"0.5 eV": 60, "0.75 eV": 43, "1 eV": 19, "1.25 eV": 14, "1.5 eV": 12, "2 eV": 14, "3 eV": 6.7, "5 eV": 2.3}, "plasmonic_quality_−ε1/ε2_at_633_nm": 0.17, "colour_CIELAB": {"L*": 79, "a*": -2, "b*": 2, "C*": 3}, "sunlight_absorbed_by_an_opaque_piece_percent": 41, "daylight_through_a_10_nm_film_percent": 36, "width_of_hyperbolic_range_eV": 0.0, "absorption_of_a_small_sphere_in_water_um2_per_um3": {"400 to 700 nm": 29, "700 to 1350 nm": 9.7}, "mean_interband_ε2_from_800_to_2500_nm": 27}, "ground_state": {"method": "r²SCAN", "program": "dft", "energy_above_hull_meV_per_atom": 62, "magnetic_order": "none"}, "notes_on_the_results": {"notes": ["The free electrons' plasma energy is 3.21 eV (3.5 across c and 2.5 along c). The plasmon is given for light polarised across c, where the crystal conducts best. With the transitions between bands, the lowest plasmon lies at 8.51 eV, where that polarisation's ε₁ rises through zero and ε₂, with the free electrons' part, is 0.37.", "For light polarised across c, the ε₂ of the transitions between bands is already over 1 at 0.3 eV, the lowest energy that is looked at, so no onset is given. A clear window, in which it stays under 1 just above the plasmon, is looked for only where the plasmon lies under 5 eV.", "At 633 nm, depending on the polarisation, it reflects 50% across c and 53% along c, a contrast of 3 points.", "The absorption of a small sphere of it in water has no strong, clear peak between 0.5 and 5 eV, but rises to 171 μm² per μm³ by 5 eV. The sphere's plasmon needs ε₁ near −3.5 and a small ε₂."]}, "run_times": {"this_property": ["r²SCAN single point with independent-particle optics (8 atoms, 196 k-points, 98-point k-mesh for the optics, 144 bands, k·p interpolation between the k-points): 77 s on 4 vCPUs (AMD EPYC)."]}}